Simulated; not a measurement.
{"formula": "Ga2S3", "space_group": "C2/m", "property": "band gap under pressure", "method": {"name": "r²SCAN+rVV10, from cells of slightly less and more volume with the shape and atoms relaxed, at 0 K", "program": "dft", "known_error": "In our tests of r²SCAN on nine mostly stiff crystals without moments, the gap's dE/d ln V was on average 1.0 eV from the measured one and its dE/dP 7 meV per GPa, though a soft crystal's error per GPa can be many times that."}, "notes": ["Its molecules, chains or layers are only weakly bound to one another, so the modulus, and any slope per GPa, is rough.", "The remaining notes are on the crystal's structure and ground state.", "The gap in r²SCAN+rVV10 is typically 20 to 30% too narrow, by our tests."], "caution": "Some of these results are doubtful; see the notes after them.", "values": {"gap_slope_with_pressure_meV_per_GPa": 9.0, "gap_slope_with_log_volume_eV": -0.25, "least_direct_gap_slope_with_log_volume_eV": -0.57, "hydrostatic_bulk_modulus_GPa": 27.9}, "measured": ["Measured on Ga2S3 (Cc): bulk modulus 49 GPa (powder, high-pressure X-ray diffraction data of Lai et al.)."], "structure": {"cell": {"a": 13.397, "b": 3.691, "c": 9.17, "beta": 97.53}, "sites": [["Ga", "4i", 0.1108, 0, 0.3292], ["Ga", "4i", 0.3609, 0, 0.2702], ["S", "4i", 0.0508, 0, 0.7975], ["S", "4i", 0.2067, 0, 0.1516], ["S", "4i", 0.3648, 0, 0.5232]], "relaxed_in": "r²SCAN+rVV10", "starting_structure": "a calculated one from the Alexandria database"}, "ground_state": {"method": "r²SCAN+rVV10", "program": "dft", "energy_above_hull_meV_per_atom": 53, "band_gap_eV": 1.64, "magnetic_order": "none"}, "notes_on_the_results": {"notes": ["With 2% less and more volume (steps of 0.02 in ln V), and the shape and atoms relaxed, the pressure changes by +0.63 and −0.49 GPa, which is a bulk modulus of 27.9 GPa. Each 1% of volume changes a by 0.12%, b by 0.19% and c by 0.70%, and the angles too.", "The r²SCAN+rVV10 gap changes by +6 meV when squeezed and by −4 meV when stretched, so dE/d ln V is −0.25 eV and dE/dP is 9.0 meV per GPa.", "The least direct gap changes by +12 meV when squeezed and by −10 meV when stretched, so its dE/d ln V is −0.57 eV and its dE/dP is 20.3 meV per GPa.", "Its elastic constants didn't settle whether the structure is mechanically stable, and these results are for it with its symmetry kept.", "A slope of under 1 eV in the volume is within the method's error, so even its sign is unsure.", "The remaining notes are on the crystal's structure and ground state.", "The crystal lies 53 meV per atom above another structure of this formula, a measured one (COD 8101056) in space group Cc."]}, "run_times": {"this_property": ["r²SCAN+rVV10 relaxation in a fixed cell, 9 runs (10 atoms, 180 k-points): from 5 s (1 step) to 21 s (5 steps) on 16 vCPUs, summing to 1.8 min.", "r²SCAN+rVV10 single point with band energies (10 atoms, 48 k-points, bands at 35 k-points): 10 s on 4 vCPUs (Intel Xeon).", "r²SCAN+rVV10 single point with band energies, 2 runs (10 atoms, 48 k-points, bands at 52 k-points): 6 to 13 s each on 16 vCPUs (Intel Xeon).", "Together these used 34 vCPU-minutes."]}}